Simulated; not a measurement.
{"formula": "Nb5Si3", "space_group": "I4/mcm", "property": "surface energy and work function", "of": {"face": "(1 1 2)", "terminations": ["2 Nb, with Nb at 0.48 Å beneath it as cut", "Nb, with 2 Nb at 0.26 Å beneath it as cut"]}, "method": {"name": "r²SCAN on a slab", "program": "dft", "known_error": "In our r²SCAN tests, work functions were 0.2 eV too low on average and up to 0.7 (37 faces of 16 crystals), and five elements' mean surface energies within 21% of measurement; compounds' are untested."}, "notes": ["The surface stress is rough: in our test on one face of a metal, it went from 0.8 to 1.9 N/m with the mesh and the thickness.", "The cut breaks 34.1 Nb–Nb (2.87 to 3.47 Å) and 22.8 Nb–Si (2.59 to 2.97 Å) bonds per nm², for the two new faces together.", "The slab's two sides differ, so its energy and stress are their means, and any pair of numbers is in the order of the terminations.", "The slab is bare and stoichiometric. A learned potential (PET-OMat) chose its cut and starting positions, from which r²SCAN relaxed it, with its middle held. A reconstruction may have been missed, and no other thickness was tried."], "caution": "The crystal's structure or ground state is in some doubt; see the notes after the results.", "values": {"mean_surface_energy_J_per_m2": 2.63, "work_function_eV": [3.44, 3.84], "mean_tensile_surface_stress_averaged_over_directions_N_per_m": 1.5, "outer_atoms_move_out_from_slab_middle_A": [{"Nb": -0.2}, {"Nb": -0.29}]}, "structure": {"cell": {"a": 6.586, "c": 11.882}, "sites": [["Nb", "4c", 0, 0, 0], ["Nb", "16l", 0.1664, 0.6664, 0.1487], ["Si", "4a", 0, 0, 0.25], ["Si", "8h", 0.3713, 0.8713, 0]], "relaxed_in": "r²SCAN", "starting_structure": "a measured one from the Crystallography Open Database", "slab": {"atoms": 48, "thickness_A": 11.0, "surface_cell": {"a": 7.55, "b": 9.31, "gamma": 90.0}}}, "ground_state": {"method": "r²SCAN", "program": "dft", "energy_above_hull_meV_per_atom": 0, "magnetic_order": "none"}, "notes_on_the_results": {"notes": ["Another cut of this face gives 2.4 J/m², as the mean of its two sides.", "Another cut of this face gives 2.6 J/m².", "The remaining notes are on the crystal's structure and ground state.", "Learned potentials relaxed some other structures of this formula and put them higher, and DFT didn't calculate them, so one may still be lower."]}, "run_times": {"this_property": ["The learned potential PET-OMat, first guess at the structure, which DFT may not use (16 atoms): 7 s on 4 vCPUs (Intel Xeon).", "The learned potential PET-OMat, screening and relaxations of candidate slabs, 4 runs (at most 112 atoms): from 42 s (1 face) to 2.9 min (13 faces) on 16 vCPUs (AMD EPYC), summing to 5.6 min.", "r²SCAN relaxation in a fixed cell, 8 runs (cell with vacuum): from 83 s (32 atoms, 36 k-points, 4 steps) to 30 min (96 atoms, 12 k-points, 7 steps) on 16 vCPUs, summing to 78 min.", "r²SCAN single point, 15 runs: from 18 s (16 atoms, 864 k-points) to 6.2 min (96 atoms, 24 k-points, cell with vacuum) on 16 vCPUs, summing to 30 min.", "Together these used 30 vCPU-hours.", "These runs were for 8 cuts of its faces together."]}}